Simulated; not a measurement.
{"formula": "TlCrBr3", "space_group": "Pm-3m", "property": "relaxed structure and formation energy", "method": {"name": "r²SCAN+U+rVV10 (U = 1 eV on Cr)", "program": "our DFT code", "known_error": "On oxides and halides with a U in our tests, it missed measured formation enthalpies by 0.03 eV per atom and volumes by 2% on average. Its competing phases and elements may have used any of our builds. Put on one zero, their energies agreed within 0.13 meV per atom in nine of ten, but about one magnetic run in fifty ended in another state."}, "notes": ["A learned potential took the relaxation's first steps, and DFT finished it. No distortion of lower symmetry was looked for, except any that an order of spins or orbitals brings, so the crystal may be unstable against one.", "The values with spin–orbit coupling rest on a further run, with no atom moved and the spins started along c. All the others leave it out. In our tests on six compounds, our DFT code and VASP differed by 0.01 eV per atom on average in the coupling's effect on the formation energy.", "The hull is built from a list of measured and predicted phases of these elements, in the same method. Most of those were relaxed by a learned potential and then loosely by DFT, which in a few left the potential's cell as it was.", "The energies of the metals with a U, and of O₂, F₂ and Cl₂, each have a shift that is fitted to measured formation enthalpies.", "The states at the Fermi level are averaged over about 0.1 eV.", "The formation energy is relative to hcp Tl, Cr's fitted energy and solid Br₂.", "Our list of phases has no other structure of this formula, so none was compared.", "r²SCAN+U+rVV10 can choose the wrong magnetic order, or give one to a crystal that really has none."], "caution": "Some of these results are doubtful; see the notes after them.", "values": {"formation_energy_eV_per_atom": -0.929, "energy_above_hull_meV_per_atom": 36, "band_gap_eV": 0.0, "states_at_fermi_level_per_eV_per_atom": 0.16, "unenhanced_sommerfeld_coefficient_mJ_per_K2_per_mol_of_atoms": 0.37, "density_g_per_cm3": 5.86, "volume_Å3_per_atom": 28.13, "magnetic_order": "ferromagnetic", "kind_of_order_is_decided_in_this_method": true, "net_moment_μB_per_formula_unit": 4.0, "formation_energy_with_spin_orbit_eV_per_atom": -0.887, "band_gap_with_spin_orbit_eV": 0.0, "states_at_fermi_level_with_spin_orbit_per_eV_per_atom": 0.16, "dimensions_of_bonding": 3, "is_polar": false, "nearest_neighbours_Å": {"Cr–Br": 2.6, "Tl–Br": 3.68}, "neighbours": {"Tl": "12 Br at 3.68 Å [TlBr₁₂ cuboctahedron]", "Cr": "6 Br at 2.60 Å [CrBr₆ octahedron]", "Br": "2 Cr at 2.60 Å (180° apart) and 4 Tl at 3.68 Å"}, "lowest_mixture_of_other_formulas": [{"formula": "Tl4CrBr6", "space_group": "Cccm", "share_of_atoms": 0.55, "formation_energy_eV_per_atom": -0.965, "structure_is_by_analogy": true}, {"formula": "CrBr2", "space_group": "C2/m", "share_of_atoms": 0.45, "formation_energy_eV_per_atom": -0.964, "structure_is_from": "the Materials Project"}], "energy_above_that_mixture_meV_per_atom": 36}, "structure": {"cell": {"a": 5.2}, "sites": [["Tl", "1a", 0, 0, 0], ["Cr", "1b", 0.5, 0.5, 0.5], ["Br", "3c", 0, 0.5, 0.5]], "relaxed_in": "r²SCAN+U+rVV10 (U = 1 eV on Cr)", "before_relaxation": {"source": "a calculated one from the Alexandria database", "space_group": "Pm-3m", "cell": {"a": 5.263}, "sites": [["Tl", "1a", 0, 0, 0], ["Cr", "1b", 0.5, 0.5, 0.5], ["Br", "3c", 0, 0.5, 0.5]]}}, "notes_on_the_results": {"notes": ["Through its 12 Br, Tl shares faces with 6 Tl and 8 Cr, and corners with 12 Tl. Through its 6 Br, Cr shares faces with 8 Tl, and corners with 6 Cr (Cr–Br–Cr 180°).", "The Cr ions lie on a symmetry axis and, by a rough count from the net moment, may have their d level partly filled, and no run started from a Jahn–Teller distortion that alternates from ion to ion. So r²SCAN+U+rVV10 could have missed a gap that needs such a distortion, or an order of the orbitals or charges.", "Occupations of the d shells' natural orbitals, out of 1 for each spin, with U = 1 eV on Cr: Cr, majority 0.99 × 3, 0.68 × 2 and minority 0.12 × 2, 0.04 × 3.", "The electrons with a U may settle in several states, and this is the lowest that a search found in this cell.", "The crystal comes out as a metal with its U, which suits insulators: a U favours moments, and an order of charges or orbitals that would open a gap can be missed."]}, "run_times": {"relaxation_and_ground_state": ["The learned potential PET-OMat, first guess at the structure, which DFT may not use (5 atoms): 7 s on 4 vCPUs (AMD EPYC).", "Our DFT code, r²SCAN+U+rVV10 single point, 16 runs (spin-polarised): from 8 s (5 atoms, 128 k-points, light settings) to 36 s (20 atoms, 32 k-points, light settings) on 4 vCPUs (Intel Xeon), summing to 3.2 min.", "Our DFT code, r²SCAN+U+rVV10 search for the lowest filling of the orbitals, 2 runs (5 atoms, 3×3×3 k-mesh, spin-polarised, light settings): 6 to 42 s each on 4 vCPUs (Intel Xeon).", "Our DFT code, r²SCAN+U+rVV10 relaxation (5 atoms, 256 k-points, spin-polarised, 4 steps): 22 s on 4 vCPUs (Intel Xeon).", "Our DFT code, r²SCAN+U+rVV10 relaxation, 5 runs (spin-polarised): from 10 s (10 atoms, 128 k-points, 7 steps) to 29 s (20 atoms, 64 k-points, 5 steps) on 16 vCPUs, summing to 87 s.", "Our DFT code, r²SCAN+U+rVV10 single point (10 atoms, 4×4×4 k-mesh, spin-polarised, light settings): 16 s on 4 vCPUs (Intel Xeon).", "Our DFT code, r²SCAN+U+rVV10 single point (20 atoms, 196 k-points, spin-polarised): 4.7 min on 16 vCPUs (Intel Xeon).", "Our DFT code, r²SCAN+U+rVV10 relaxation (20 atoms, 64 k-points, spin-polarised, 5 steps): 1.9 min on 16 vCPUs (AMD EPYC).", "Our DFT code, r²SCAN+U+rVV10 relaxation (20 atoms, 196 k-points, spin-polarised, 2 steps): 2.0 min on 32 vCPUs (Intel Xeon).", "Our DFT code, r²SCAN+U+rVV10 single point with band energies (5 atoms, 686 k-points, bands at 78 k-points, spin-polarised): 10 s on 16 vCPUs (Intel Xeon).", "Our DFT code, r²SCAN+U+rVV10 single point with band energies, 2 runs (5 atoms, 686 k-points, spin-polarised): 12 s (bands at 6 k-points) and 18 s (bands at 19 k-points) on 4 vCPUs (Intel Xeon).", "Our DFT code, r²SCAN+U+rVV10 single point with density of states (5 atoms, 128 k-points, 1,024-point k-mesh for the density of states, spin-polarised): 27 s on 4 vCPUs (Intel Xeon).", "Our DFT code, r²SCAN+U+rVV10+SOC single point with density of states (5 atoms, 128 k-points, 1,024-point k-mesh for the density of states): 10 s on 16 vCPUs (Intel Xeon).", "Together these used 3.7 vCPU-hours."]}}